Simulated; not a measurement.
{"formula": "KY(TeO3)2", "space_group": "Pnma", "property": "the gap and the moments in a hybrid functional", "method": {"name": "a hybrid functional, starting from the crystal as relaxed in r²SCAN", "program": "dft", "settings": {"hybrid": "r2SCANh"}, "run_in": "r²SCANh", "as_run": ["The DFT code calculated the crystal as relaxed in r²SCAN, with no atom moved, in r²SCANh, which has 10% exact exchange at every range, with the rest of exchange and correlation from r²SCAN."], "in_general": "Bands and any moments are made self-consistent in the hybrid from the ground state's magnetic order, with atoms held and without spin–orbit coupling. The less a crystal screens, the more exact exchange it needs. In our tests against 125 nonmagnetic solids' measured gaps, HSE06 was mostly nearer where PBE0 gave under 5 eV, which averaged 0.5 too wide. PBE0 was nearer above. Beyond 6.5 eV both fell short. The DFT code gives the levels and the moments, and our own scripts find the band edges among them."}, "notes": ["The DFT code calculated the crystal as relaxed in r²SCAN, with no atom moved, in r²SCANh, which has 10% exact exchange at every range, with the rest of exchange and correlation from r²SCAN."], "structure": {"cell": {"a": 13.617, "b": 6.013, "c": 8.601}, "sites": [["K", "4c", 0.1277, 0.25, 0.002], ["Y", "4c", 0.4086, 0.25, 0.7882], ["Te", "4c", 0.1975, 0.25, 0.5055], ["Te", "4c", 0.4205, 0.25, 0.2205], ["O", "4c", 0.3318, 0.25, 0.5534], ["O", "4c", 0.4791, 0.25, 0.0242], ["O", "8d", 0.0099, 0.5135, 0.8065], ["O", "8d", 0.2012, 0.0106, 0.368]], "relaxed_in": "r²SCAN", "starting_structure": "a measured one from the Crystallography Open Database"}, "values": {"band_gap_by_r²SCANh_in_eV": 4.14}, "notes_on_the_results": {"notes": ["Band gap (r²SCANh): 4.14 eV, direct, at Γ. r²SCAN's own gap is 3.45 eV, and direct."]}, "run_times": {"this_calculation": ["r²SCANh single point with band energies (40 atoms, 8 k-points, bands at 4 k-points): 2.7 min on 16 vCPUs (Intel Xeon)."]}}